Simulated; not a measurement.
{"formula": "Na2H2Se", "space_group": "C2/c", "property": "band gap", "method": {"name": "HSE06, without phonons or spin–orbit coupling, but for the values that name the coupling", "program": "dft", "known_error": "In our tests on crystals other than halides to which it gave 4 to 6 eV, HSE06 missed 14 measured band gaps by 0.4 eV on average, nearly always too narrow, and 28 edges of absorption by as much, either way."}, "notes": ["Coordinates of k are in the reciprocal axes of the conventional cell."], "structure": {"cell": {"a": 8.546, "b": 4.845, "c": 8.452, "beta": 110.63}, "sites": [["Na", "8f", 0.1263, 0.2372, 0.1264], ["H", "8f", 0.219, 0.304, 0.4765], ["Se", "4e", 0, 0.7324, 0.25]], "relaxed_in": "r²SCAN", "starting_structure": "a calculated one from the Alexandria database"}, "values": {"band_gap_eV": 4.2, "gap_type": "indirect", "valence_top_at": "Γ", "conduction_bottom_at": "zone-boundary point k = (1, 0, 0)", "least_direct_gap_eV": 4.31, "least_direct_gap_at": "Γ", "band_gap_with_spin_orbit_eV": 4.12}, "ground_state": {"method": "r²SCAN", "program": "dft", "energy_above_hull_meV_per_atom": 33, "band_gap_eV": 3.83, "magnetic_order": "none"}, "notes_on_the_results": {"notes": ["The gap with spin–orbit coupling is HSE06's, less the 0.08 eV that the coupling takes from the gap in r²SCAN on this structure."]}, "run_times": {"this_property": ["HSE06 single point (10 atoms, 32 k-points): 7 s on 16 vCPUs (Intel Xeon).", "r²SCAN+SOC single point with band energies (10 atoms, 64 k-points, with a search for the band edges over many further k-points): 8 s on 16 vCPUs (Intel Xeon).", "Together these used 4.0 vCPU-minutes.", "Of these, the runs added for a study of the band edges with spin–orbit coupling (methods run: r²SCAN+SOC) used 2.1 vCPU-minutes.", "A calculation may also rest on runs that weren't added for it."]}}